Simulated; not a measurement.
{"formula": "SrBi2F8", "space_group": "C2/m", "property": "refractive index and optical absorption", "method": {"name": "r²SCAN with spin–orbit coupling, by independent particles, with the shift that would give HSE06's gap without the coupling, and without excitons, local fields or phonons", "program": "dft", "known_error": "In our tests it missed 15 measured gaps of compounds of Tl, Pb or Bi by 0.4 eV on average, mostly too low, and eight refractive indices were 4% too high."}, "notes": ["Each transition is smeared by 0.1 eV, which limits how well an onset is placed.", "The remaining notes are on the crystal's structure and ground state.", "Without spin–orbit coupling, the gap in r²SCAN of a compound of Pb, Bi or Po can be far wider than the real one, as it is in PbTe and Bi₂Te₃.", "With spin–orbit coupling a gap in r²SCAN is usually too narrow, so it needn't be nearer the real one than the gap without."], "values": {"refractive_index_at_long_wavelengths": 1.77, "electronic_permittivity": 3.13, "refractive_index_at_589_nm": 1.8, "refractive_index_at_589_nm_by_polarisation": {"at 34° from c": 1.78, "at 21° from a": 1.81, "along b": 1.81}, "birefringence_at_long_wavelengths": 0.036, "birefringence_at_589_nm": 0.034, "abbe_number": 34, "onset_of_direct_absorption_at_1_per_μm_eV": 5.2, "onset_above_band_gap_eV": 0.06, "onset_of_direct_absorption_at_10_per_μm_eV": 5.51, "direct_absorption_at_589_nm_per_μm": 0, "efficiency_of_an_ideal_solar_cell_0.5_μm_thick_by_direct_absorption_percent": 0.0}, "structure": {"cell": {"a": 7.116, "b": 10.531, "c": 4.311, "beta": 102.77}, "sites": [["Sr", "2a", 0, 0, 0], ["Bi", "4h", 0, 0.3212, 0.5], ["F", "4g", 0, 0.2397, 0], ["F", "4i", 0.3652, 0, 0.1878], ["F", "8j", 0.1853, 0.134, 0.5737]], "relaxed_in": "r²SCAN", "starting_structure": "a calculated one, made by putting other elements into a structure from the Materials Project or the Crystallography Open Database and relaxing it with the learned potential PET-OMat"}, "ground_state": {"method": "r²SCAN", "program": "dft", "energy_above_hull_meV_per_atom": 29, "magnetic_order": "none"}, "notes_on_the_results": {"notes": ["Every transition is moved up by 0.88 eV, which without the coupling would make the least direct gap 5.95 eV, as in HSE06. The coupling narrows r²SCAN's least direct gap by 0.80 eV, to 4.27 eV, which the shift makes 5.15 eV. It narrows r²SCAN's band gap by 0.70 eV, and the same change turns the 5.84 eV in HSE06 into 5.14 eV.", "Some polarisation reaches 1 per μm at 5.16 eV, and at 5.26 eV all of them do, a spread of 0.09 eV. The first polarisation lies at 21° from c and the last at 28° from a, 83° apart.", "Up to 12 eV, the mean ε₂, smoothed, has peaks of 3.2 at 5.8 eV, 4.6 at 8.1 eV and 3.3 at 9.9 eV.", "Without the coupling, by the same functional and shift, absorption would reach 1 per μm at 6.31 eV, which is 0.47 eV above its band gap of 5.84 eV; the spread between polarisations would be 0.16 eV; the index at 589 nm would be 1.76; the Abbe number would be 44.0; a film's efficiency would be 0.0%."]}, "run_times": {"this_property": ["r²SCAN single point (11 atoms, 72 k-points): 8 s on 4 vCPUs (AMD EPYC).", "HSE06 single point with band energies (11 atoms, 36 k-points, bands at 5 k-points): 14 s on 16 vCPUs (AMD EPYC).", "r²SCAN+SOC single point with band energies (11 atoms, 72 k-points, with a search for the band edges over many further k-points): 15 s on 16 vCPUs (AMD EPYC).", "r²SCAN+SOC single point with independent-particle optics (11 atoms, 128 k-points, 3,456-point k-mesh for the optics, 78 empty bands): 15 min on 32 vCPUs (AMD EPYC).", "r²SCAN single point with independent-particle optics (11 atoms, 128 k-points, 3,456-point k-mesh for the optics, 39 empty bands): 2.6 min on 16 vCPUs (AMD EPYC).", "r²SCAN single point with independent-particle optics (11 atoms, 120 k-points, 39 empty bands): 2.8 min on 4 vCPUs (AMD EPYC).", "Together these used 9.2 vCPU-hours."]}}